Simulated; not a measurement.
{"film": "amorphous InGaZnO₄ of low density (5.24 g/cm³)", "defect": "an added O₂ molecule", "series": "O₂ molecules in amorphous InGaZnO₄ of low density (5.24 g/cm³), from site to site", "method": "Plane-wave PAW DFT in our DFT code, at the one k-point (¼, ¼, ¼) and at the film's own fixed lattice. r²SCAN found the structures, with the middle of a smooth cutoff at 330 eV in the searches and then at 540 eV. HSE06, DD-PBE0 and HISS are single points at those structures, at 510 eV. DD-PBE0 has 1/ε∞ = 0.307 of exact exchange, by the film's calculated ε∞, and HISS is a double range-separated hybrid. An even number of electrons was relaxed without spin, and then tested for a lower magnetic state in r²SCAN, but not in the hybrids. \"HSE06, relaxed\" is no single point, but has each structure converged again in HSE06. At each charge DFT relaxed starting structures about the site. Where a first round of those gave a form of the wanted sort, with an even number of electrons, a learned potential proposed more. The lowest form of that sort was taken, which needn't be the lowest in the cell. Where hops were searched, it then settled, step by step, into any lower minimum that it reaches with its charge kept, either over less than 0.2 eV or, if that minimum is no hop away, by a way no higher than its lowest hop. The film wasn't annealed about it. The two added O stay bonded: as a molecule at 0, a superoxide at −1 and a peroxide at −2. Unlike other even forms, the molecule was relaxed with spin, as a triplet, and has to keep at least 1.4 of its spin of 2 on its own atoms. Two separate added O may lie lower, and so may the charge −4, as two oxide ions. The first starts lay within about 3.5 Å of the chosen O, and were followed wherever they relaxed to. No dispersion correction was added, which would lower a molecule's energy in the film. Its turning and rattling are treated as harmonic vibrations, which is crude in a wide void. A formation energy has the Fermi level at the same method's conduction edge, counts O from ½O₂ at rest, and has Kumagai and Oba's correction for a charge's images. A level (q/q′) is the Fermi level at which those charges' lowest forms tie. Unless they say otherwise, levels are counted from the same method's conduction edge in the perfect cell, with its atoms at rest, so a positive one is in the band. The valence edge is that cell's highest filled level, and a level under it means that the holes would rather be in the band. Two charges' forms may lie at different places, and what is calculated from both then includes the energy of that move. The edges are from a 2×2×2 mesh through Γ. Electrons that spread over more than a quarter of the atoms are the band's, and give no value. Atoms' charges and spins, lengths and harmonic wavenumbers are r²SCAN's, the last with all but the defect's own atoms held. A free energy adds the ideal gases, those atoms' modes and an O₂'s spin states, less the chosen O's three modes for each O of the film that those atoms include or replace, and no other change in the film's vibrations or edges. To see whether the glass itself had relaxed, each of r²SCAN's forms was undone and relaxed, which can miss a gain. A form one hop away wasn't, and may include one. It's the end of a hop that was recorded, and others may end lower. In, Ga and Zn count as bonded to O, F or N within 2.65, 2.35 and 2.5 Å, and to Cl within 0.35 more. Two anions are bonded within 2.1 Å, or 2.3 with Cl. A metal's count of O leaves out an added O₂. Its bond to O is broken or made if it passes that length by 0.15 Å on both sides. Coordinates are in Å from the middle of the defect's anions, or from the O that has most of a lone hole, as are a form's distances to the chosen site and to other forms. The film's change leaves out any atom that is added or taken out, with its bonds.", "film's_making": "The film is modelled by 8 cubic, periodic and stoichiometric cells of 168 atoms, with no surface and no hydrogen of their own. A learned potential cooled each from a melt, at 10 K/ps from 1,900 to 700 K, in a swollen box that it then released, which left it less dense, with wider voids. r²SCAN relaxed the cells to zero pressure, though a cube keeps a shear stress of about 1 GPa, and aged them: it put a vacancy (neutral, and +2) or a proton at each O, or a hydride beside each metal atom, relaxed, undid that and relaxed again, and kept any form that was over 0.04 eV lower with no O–O or metal–metal bond. A wider search can still find lower ones. A sputtered or ALD film isn't made so, and its structure may differ.", "known_errors": "At 30 sites of ten such defects in three compositions, r²SCAN's search was repeated with up to twice the starts and other random shakes. Of their 55 forms, 51 kept their energy within 0.05 eV. The other four differed by 0.3 to 0.5 eV (20 to 35% of r²SCAN's mean gap), two each way, so a search can miss a lower form. In cells four times as large, relaxed again in r²SCAN at the lower cutoff and with no new search, 55 formation energies moved by 0.13 eV, and 39 levels by 0.12 (root mean squares; both about 9% of that gap). Those of charged added O, of two holes and of two trapped electrons moved by up to 0.5. At the same structures, 16 r²SCAN levels differed in VASP by 0.04 eV, and 47 formation energies by 0.08 (root mean squares; 3 and 6% of that gap). From each method's conduction edge, 27 two-electron levels of added O, and of N, F or Cl in an O's place, lay on average 0.60 eV higher in r²SCAN than in the RPA with G₀W₀'s edge, and 0.42 higher in HSE06 (20 and 14% of G₀W₀'s gap). DD-PBE0's and HISS's differed from the RPA's by 2 and 4% of it (root mean squares).", "lab_check": "No energy or level of this defect in an amorphous film was compared with a measurement, so those and their trends with composition are unchecked. We found no sound measured energy of a peroxide of In, Ga or Zn. In crystals, the enthalpies of making Li₂O₂, SrO₂ and BaO₂ from their metals' oxides and O₂ were compared with measured ones, at 298 K and with r²SCAN's harmonic modes. HSE06's were too high by 0.29 eV for each added O (a root mean square; 49% of their size), which misses our bar of 0.2 eV, DD-PBE0's by 49%, HISS's by 41% and r²SCAN's by 27%. HSE06's changes between metals were off by 17% of the measured changes, within our bar of 50%. HSE06's gap of amorphous InGaZnO₄ is 21% under measured ones, and DD-PBE0's and HISS's are 8 to 9% over.", "cell": {"atoms": "In24 Ga24 Zn24 O96", "side_Å": 13.19, "film's_density_g/cm³": 5.24}, "site": "cell 5, site 79, an O that was chosen beside its cell's widest void", "cell's_gap_eV": {"r²SCAN": 1.35, "HSE06": 2.49, "DD-PBE0": 3.74, "HISS": 3.38, "HSE06, relaxed": 2.54}, "calculated_static_permittivity_in_the_correction": 10.0, "charges": [{"charge": "0", "starting_structures": "28, of which 1 shared their charge with a band, or had another spin on the molecule", "it_is": "a triplet O₂ molecule", "bonds": ["O–O at 1.213 Å"], "its_anions": [{"atom": "O", "its_metals_(and_how_many_O_each_has)": "none", "Bader_charge_e": -0.03, "spin": 0.95}, {"atom": "O", "its_metals_(and_how_many_O_each_has)": "Zn at 2.40 Å (3 O)", "Bader_charge_e": -0.06, "spin": 0.91}], "from_the_chosen_site_Å": 3.04, "film's_change": {"furthest_move": "Zn by 0.05 Å"}, "atoms_within_3.5_Å_xyz": "O -0.44 -0.28 -0.30; O 0.44 0.28 0.30; Zn 0.98 -0.89 2.33; Zn -2.16 -1.29 1.69; O 1.83 1.74 -1.80; O 1.45 -2.43 1.39; O -1.30 1.77 2.32; O 1.58 -1.37 -2.45; O -0.76 -0.87 3.06; O -3.30 -0.06 0.67; O -2.12 2.69 -0.46", "its_own_atoms'_wavenumbers_cm⁻¹": [1530, 171, 113, 108, 92, 74], "formation_energy_eV": {"r²SCAN": -0.16, "HSE06": 0.2, "DD-PBE0": 0.19, "HISS": 0.16, "HSE06, relaxed": 0.18}, "to_add_for_a_free_energy_eV": {"against": "0.2 bar of O₂", "100 °C": 0.58, "250 °C": 0.79}}, {"charge": "−1", "starting_structures": "14", "it_is": "a superoxide ion", "bonds": ["O–O at 1.325 Å"], "its_anions": [{"atom": "O", "its_metals_(and_how_many_O_each_has)": "Zn at 2.00 Å (3 O)", "Bader_charge_e": -0.36, "spin": 0.47}, {"atom": "O", "its_metals_(and_how_many_O_each_has)": "In at 2.32 Å (5 O)", "Bader_charge_e": -0.39, "spin": 0.48}], "from_the_chosen_site_Å": 3.31, "film's_change": {"furthest_move": "Zn by 0.31 Å"}, "its_own_atoms'_wavenumbers_cm⁻¹": [1187, 421, 309, 192, 144, 122], "highest_filled_Kohn–Sham_level,_where_it's_over_the_valence_edge_and_lies_at_the_defect,_from_the_conduction_edge_eV": {"r²SCAN": -0.31, "HSE06": -1.54, "DD-PBE0": -2.82, "HISS": -2.57, "HSE06, relaxed": -1.54}, "formation_energy_eV": {"r²SCAN": -0.45, "HSE06": -0.36, "DD-PBE0": -0.9, "HISS": -0.87, "HSE06, relaxed": -0.42}, "of_which_the_images'_correction_in_r²SCAN_eV": 0.14, "to_add_for_a_free_energy_eV": {"against": "0.2 bar of O₂", "100 °C": 0.68}}, {"charge": "−2", "starting_structures": "40", "it_is": "a peroxide ion", "bonds": ["O–O at 1.488 Å"], "its_anions": [{"atom": "O", "its_metals_(and_how_many_O_each_has)": "Zn at 2.01 Å (4 O), Zn at 2.03 Å (3 O)", "Bader_charge_e": -0.72}, {"atom": "O", "its_metals_(and_how_many_O_each_has)": "Ga at 1.84 Å (3 O)", "Bader_charge_e": -0.67}], "from_the_chosen_site_Å": 3.71, "film's_change": {"furthest_move": "Ga by 1.41 Å", "move_over_0.5_Å": "1 Ga, 1 O and 1 Zn", "bonds_broken": "1 Ga–O and 1 Zn–O", "bonds_made": "2 In–O and 3 Zn–O"}, "atoms_within_3.5_Å_xyz": "O 0.11 -0.47 0.57; O -0.11 0.47 -0.57; Ga 0.32 -0.63 -1.98; Zn -1.46 -0.14 1.78; Zn 1.47 -0.36 2.08; O -0.02 -2.42 -1.68; O -2.92 0.57 0.66; In 0.94 -3.00 0.07; O 2.14 -0.73 -2.29; O -0.91 2.14 2.25; Zn -2.64 1.64 -0.94; O 2.13 -2.04 1.47; O -0.07 -0.11 3.30; O -0.58 -0.04 -3.42; O -0.91 -3.08 1.34", "its_own_atoms'_wavenumbers_cm⁻¹": [879, 558, 372, 346, 203, 189], "highest_filled_Kohn–Sham_level,_where_it's_over_the_valence_edge_and_lies_at_the_defect,_from_the_conduction_edge_eV": {"r²SCAN": -0.43, "HSE06": -1.58, "DD-PBE0": -2.86, "HISS": -2.52, "HSE06, relaxed": -1.49}, "formation_energy_eV": {"r²SCAN": -0.54, "HSE06": -0.55, "DD-PBE0": -1.55, "HISS": -1.29, "HSE06, relaxed": -0.62}, "of_which_the_images'_correction_in_r²SCAN_eV": 0.51, "to_add_for_a_free_energy_eV": {"against": "0.2 bar of O₂", "100 °C": 0.75}}], "between_the_charges'_forms_in_r²SCAN_Å": {"0 and −1": 0.5, "0 and −2": 0.8, "−1 and −2": 0.7}, "levels_from_the_conduction_edge_eV": {"(0/−2)": {"r²SCAN": -0.19, "HSE06": -0.37, "DD-PBE0": -0.87, "HISS": -0.72, "HSE06, relaxed": -0.4}, "(0/−1)": {"r²SCAN": -0.28, "HSE06": -0.55, "DD-PBE0": -1.09, "HISS": -1.03, "HSE06, relaxed": -0.6}, "(−1/−2)": {"r²SCAN": -0.1, "HSE06": -0.2, "DD-PBE0": -0.65, "HISS": -0.41, "HSE06, relaxed": -0.2}}, "correlation_energy_U,_the_second_electron's_level_less_the_first's_eV": {"r²SCAN": 0.19, "HSE06": 0.36, "DD-PBE0": 0.44, "HISS": 0.62, "HSE06, relaxed": 0.39}, "stablest_of_these_charges_at_the_conduction_edge,_before_any_hop": {"r²SCAN": "−2", "HSE06": "−2", "DD-PBE0": "−2", "HISS": "−2", "HSE06, relaxed": "−2"}, "those_methods_agree_on_it": true, "note_on_the_runs": "A run of rough relaxations has up to four, with the time of all and the steps of the longest.", "run_times": ["rough r²SCAN relaxations of a search, in our DFT code, 8 runs (168 to 170 atoms): 62 to 2,953 s each on 8 vCPUs (AMD EPYC, Intel Xeon).", "rough r²SCAN relaxations of a search, in our DFT code, 28 runs (168 to 170 atoms): 70 to 1,817 s each on 4 vCPUs (AMD EPYC, Intel Xeon).", "relaxations with a learned potential, and not DFT, 2 runs (170 atoms): 7 s each on one shared H100.", "r²SCAN relaxation and single point, in our DFT code (170 atoms): 576 s on 16 vCPUs (AMD EPYC).", "single points in HSE06, DD-PBE0, HISS, with the search for lower states, in our DFT code, 3 runs (170 atoms): 55 to 163 s each on one H100.", "HSE06 relaxation and single point, in our DFT code, 3 runs (170 atoms): 28 to 90 s each on one H100.", "r²SCAN force constants by finite differences, in our DFT code, 4 runs (168 to 170 atoms): 197 to 1,928 s each on 8 vCPUs (AMD EPYC, Intel Xeon).", "r²SCAN relaxation and single point, in our DFT code, 3 runs (168 to 170 atoms): 191 to 411 s each on 8 vCPUs (AMD EPYC).", "the molecule O₂ in each method, in our DFT code (2 atoms): 46 s on one H200.", "single points in HSE06, DD-PBE0, HISS, with the search for lower states, in our DFT code (168 atoms): 46 s on one H200.", "HSE06 relaxation and single point, in our DFT code (168 atoms): 27 s on one H200.", "single points in r²SCAN, HSE06, DD-PBE0, HISS, with the search for lower states, in our DFT code (168 atoms): 127 s on one H200.", "single points in HSE06, with the search for lower states, in our DFT code (168 atoms): 38 s on one H200."]}